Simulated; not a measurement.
{"formula": "La6CP2S3", "space_group": "C2/m", "property": "Bader charges", "method": {"name": "r²SCAN+rVV10, with Bader's analysis of the density", "program": "our DFT code", "known_error": "In our tests on over 100 crystals, our DFT code's and VASP's mean charges of an element differed by 0.01 e in the median, and by about 0.3 e at most, in perchlorates, where our DFT code's match a calculation with all the electrons."}, "notes": ["A Bader charge is not an oxidation state: in a salt it's usually smaller, and in an alloy it also counts how the atoms share the space.", "Our own script averages the atoms' charges, and gives any maximum of the density on a bond between two like atoms of a non-metal or metalloid to those atoms.", "Electrons between the atoms, as in an electride, count as an atom's unless the density has a maximum there."], "values": {"mean_charges_e": {"La": 1.67, "C": -2.08, "P": -1.79, "S": -1.45}, "mean_basin_volumes_Å3": {"La": 22.2, "C": 23.0, "P": 30.7, "S": 29.4}}, "structure": {"cell": {"a": 18.162, "b": 4.133, "c": 8.393, "beta": 103.67}, "sites": [["La", "4i", 0.155, 0, 0.0793], ["La", "4i", 0.1664, 0, 0.5811], ["La", "4i", 0.5, 0, 0.7773], ["C", "2a", 0, 0, 0], ["P", "4i", 0.3339, 0, 0.667], ["S", "2c", 0, 0, 0.5], ["S", "4i", 0.3313, 0, 0.1655]], "relaxed_in": "r²SCAN+rVV10", "starting_structure": "a calculated one from the Alexandria database"}, "ground_state": {"method": "r²SCAN+rVV10", "program": "our DFT code", "energy_above_hull_meV_per_atom": 34, "magnetic_order": "none"}, "run_times": {"this_property": ["Our DFT code, r²SCAN+rVV10 single point with Bader charges (12 atoms, 288 k-points): 18 s on 16 vCPUs (AMD EPYC)."]}}